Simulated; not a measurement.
{"formula": "K2Ca(CO3)2", "space_group": "R-3m", "property": "a first look at the mean thermal expansion and, from orthorhombic up, each axis's", "method": {"name": "quasi-harmonic phonons in a learned potential, starting from the crystal as relaxed in r²SCAN", "program": "the learned potential PET-OMat", "settings": {"potential": "PET-OMat"}, "run_in": "PET-OMat", "by_quantity": ["bulk modulus: PET-OMat, Reuss's bound at 300 K, on a structure that the potential relaxed and DFT didn't", "Grüneisen parameter: PET-OMat, quasi-harmonic to first order, on a structure that the potential relaxed and DFT didn't, at 300 K", "heat capacity: PET-OMat, quasi-harmonic to first order, at constant pressure, on a structure that the potential relaxed and DFT didn't, at 300 K", "linear thermal expansion: PET-OMat, quasi-harmonic to first order, on a structure that the potential relaxed and DFT didn't, at 300 K; a mean over directions"], "in_general": "The potential, not DFT, relaxes the crystal, whose phonons are calculated with it pulled and pushed. Grüneisen's relation gives the expansion, at the volume of 0 K. A potential's phonons can change erratically with strain. Which axis expands most is often wrong. The potential gives the forces and stresses. Our own scripts relax the crystal and take its compliance and force constants by finite differences, phonopy interpolates those, and the scripts sum over the modes.", "caveats": ["This first-order formula was chosen here over the full quasi-harmonic one because it matched measured expansions better, and this crystal may have been among those compared."]}, "caution": "Some of these results are doubtful; see the notes after them.", "values": {"mean_linear_thermal_expansion_at_300_K_by_a_learned_potential_in_10⁻⁶/K": 9.5, "mean_linear_thermal_expansion_from_300_to_1000_K_by_a_learned_potential_in_10⁻⁶/K": null, "mean_Grüneisen_parameter_at_300_K_by_a_learned_potential": 0.52, "thermal_pressure_coefficient_at_300_K_by_a_learned_potential_in_MPa/K": 1.04, "Reuss_bulk_modulus_at_300_K_by_a_learned_potential_in_GPa": "35.1 (and 37.9 at 0 K without vibrations)", "heat_capacity_at_constant_pressure_at_300_K_by_a_learned_potential_in_J/(K·mol_of_atoms)": 17.4, "thermal_expansion_along_a_at_300_K_by_a_learned_potential_in_10⁻⁶/K": 29.0, "thermal_expansion_along_b_at_300_K_by_a_learned_potential_in_10⁻⁶/K": 29.0, "thermal_expansion_along_c_at_300_K_by_a_learned_potential_in_10⁻⁶/K": -29.6}, "structure": {"cell": {"a": 5.381, "c": 17.994}, "sites": [["K", "6c", 0, 0, 0.2088], ["Ca", "3a", 0, 0, 0], ["C", "6c", 0, 0, 0.4125], ["O", "18h", 0.1382, 0.8618, 0.5871]], "relaxed_in": "r²SCAN", "starting_structure": "a measured one from the Crystallography Open Database"}, "notes_on_the_results": {"notes": ["Thermal expansion, quasi-harmonic to first order, in the learned potential PET-OMat, which learned PBE. The potential itself relaxed the crystal, to 14.48 Å³ per atom, and every value here is for that structure, which DFT didn't relax. The phonons are on a dense mesh, with the crystal pulled and pushed a little. The axes are those of its cell in R-3m, with a = 5.43 and c = 18.71 Å. The values along them are very unsure: the length of our pulls alone can part two equivalent directions by 10 × 10⁻⁶/K, as it did when hcp Zr was treated as orthorhombic. It leaves out electrons, spins, defects, melting and other changes of phase, and any anharmonicity beyond the modes' shift with strain.", "At 300 K the mean linear coefficient is 9.5 × 10⁻⁶/K: 29.0 across c and −29.6 along c. The mean coefficient is 6.3 at 100 K, 8.7 at 200 K, 9.9 at 400 K and 10.2 at 500 K. By 700 K its length along an axis has changed by over 1.7%, beyond which this first-order theory isn't trusted. At face value, and if the crystal stays solid, it gives an average of 10.3 from 300 to 1000 K, which isn't counted as a result. The modes and the stiffness are kept as at 0 K, so a real crystal's coefficient usually rises further when hot.", "At 300 K the coefficient is the mean Grüneisen parameter, 0.52, times the heat capacity, 1.98 J/(K cm³), over three times the bulk modulus, 36.5 GPa by Reuss's bound, all at the volume that zero-point motion gives at 0 K. The first two multiply to the thermal pressure coefficient, by which the pressure rises at fixed volume: 1.04 MPa/K.", "The lowest third of the modes, at 104 cm⁻¹ on average and with 49% of their kinetic energy on O, have a Grüneisen parameter of 0.53, and add 4.5 × 10⁻⁶/K to the mean coefficient. For the middle third (247 cm⁻¹, 58% on O) those are 0.63 and 4.8, and for the highest (1031 cm⁻¹, 57% on O) 0.09 and 0.2.", "Modes with a negative Grüneisen parameter, which stiffen as the crystal swells, take 4.8 × 10⁻⁶/K from the mean coefficient, which is 34% of what the rest adds. They lie at 102 cm⁻¹ on average, with 61% of their kinetic energy on O.", "If the cell were held, the thermal pressure would grow by 3.44 across c and −0.13 along c, in MPa/K. The compliances that turn that into strain, at the volume of 0 K, are S₁₁ + S₁₂ = 8.28, S₁₃ = −3.80 and S₃₃ = 26.0 per TPa.", "Zero-point motion changes the static crystal's volume by +0.65%, and warming to 300 K by a further +0.60%. That takes the bulk modulus from the static crystal's 37.9 GPa to 35.1. The heat capacity at 300 K is 17.4 J/(K·mol of atoms) at constant volume, and 17.4 at constant pressure."], "on_the_method": {"caveats": ["The phonons are on a dense mesh, with the crystal pulled and pushed a little. The axes are those of its cell in R-3m, with a = 5.43 and c = 18.71 Å. The values along them are very unsure: the length of our pulls alone can part two equivalent directions by 10 × 10⁻⁶/K, as it did when hcp Zr was treated as orthorhombic. It leaves out electrons, spins, defects, melting and other changes of phase, and any anharmonicity beyond the modes' shift with strain."]}}, "run_times": {"this_calculation": ["The learned potential PET-OMat, relaxation (11 atoms): 14 s on 4 vCPUs (AMD EPYC).", "The learned potential PET-OMat, relaxation, and quasi-harmonic phonons in supercells (11-atom unit cell): 92 s on 4 vCPUs (AMD EPYC).", "Together these used 7.1 vCPU-minutes."]}}